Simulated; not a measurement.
{"formula": "Rh2PdPt9", "space_group": "P4/mmm", "property": "relaxed structure and formation energy", "method": {"name": "r²SCAN", "program": "dft", "known_error": "On alloys and other crystals with few anions or none in our tests, it missed measured formation enthalpies by 0.05 eV per atom and volumes by 1.5% on average. Its competing phases and elements may have used any of our builds. Put on one zero, their energies agreed within 0.13 meV per atom in nine of ten, but about one magnetic run in fifty ended in another state."}, "notes": ["A learned potential took the relaxation's first steps, and DFT finished it. No distortion of lower symmetry was looked for, except any that an order of spins or orbitals brings, so the crystal may be unstable against one.", "The hull is built from a list of measured and predicted phases of these elements, in the same method. Most of those were relaxed by a learned potential and then loosely by DFT, which in a few left the potential's cell as it was.", "In our tests the cohesive energies of 22 transition metals missed by 0.4 eV per atom on average, and a compound carries its elements' errors in proportion.", "The states at the Fermi level are averaged over about 0.1 eV.", "A label such as Pt1 counts that element's sites, in the structure's order.", "The formation energy is relative to fcc Rh, fcc Pd (ferromagnetic in r²SCAN, unlike the real metal; the moments lower that metal by about 10 meV per Pd atom) and fcc Pt.", "Our list of phases has no other structure of this formula, so none was compared.", "The calculation leaves out spin–orbit coupling, which is strong on Rh, and can change or remove the moments, and with them the order and any gap.", "r²SCAN can give a metal moments that are too large, or that the real one lacks, and can choose the wrong order."], "structure": {"cell": {"a": 3.917, "c": 11.793}, "sites": [["Rh", "2g", 0, 0, 0.3326], ["Pd", "1a", 0, 0, 0], ["Pt", "1c", 0.5, 0.5, 0], ["Pt", "2e", 0, 0.5, 0.5], ["Pt", "2h", 0.5, 0.5, 0.3346], ["Pt", "4i", 0, 0.5, 0.1689]], "relaxed_in": "r²SCAN", "before_relaxation": {"source": "a calculated one from the Alexandria database", "space_group": "P4/mmm", "cell": {"a": 3.949, "c": 11.839}, "sites": [["Rh", "2g", 0, 0, 0.3357], ["Pd", "1a", 0, 0, 0], ["Pt", "1c", 0.5, 0.5, 0], ["Pt", "2e", 0, 0.5, 0.5], ["Pt", "2h", 0.5, 0.5, 0.3334], ["Pt", "4i", 0, 0.5, 0.1687]]}}, "values": {"formation_energy_eV_per_atom": -0.021, "energy_above_hull_meV_per_atom": 9, "cohesive_energy_eV_per_atom": 5.53, "band_gap_eV": 0.0, "states_at_fermi_level_per_eV_per_atom": 1.24, "unenhanced_sommerfeld_coefficient_mJ_per_K2_per_mol_of_atoms": 2.93, "density_g_per_cm3": 18.97, "volume_Å3_per_atom": 15.08, "magnetic_order": "ferromagnetic", "kind_of_order_is_decided_in_this_method": true, "net_moment_μB_per_formula_unit": 6.4, "dimensions_of_bonding": 3, "is_polar": false, "nearest_neighbours_Å": {"Rh–Pt": 2.75, "Pt–Pt": 2.76, "Pd–Pt": 2.77}, "neighbours": {"Rh": "12 Pt (4 at 2.75, 4 at 2.77 and 4 at 2.78 Å) [cuboctahedron]", "Pd": "12 Pt (4 at 2.77 and 8 at 2.79 Å) [cuboctahedron]", "Pt1": "4 Pd at 2.77 Å and 8 Pt at 2.79 Å [cuboctahedron]", "Pt2": "8 Pt (4 at 2.76 and 4 at 2.77 Å) and 4 Rh at 2.78 Å [cuboctahedron]", "Pt3": "8 Pt (4 at 2.76 and 4 at 2.77 Å) and 4 Rh at 2.77 Å [cuboctahedron]", "Pt4": "2 Rh at 2.75 Å, 8 Pt (6 at 2.77 and 2 at 2.79 Å) and 2 Pd at 2.79 Å [cuboctahedron]"}, "shortest_distances_of_other_pairs_Å": {"Rh–Rh": 3.92, "Pd–Pd": 3.92, "Rh–Pd": 3.92}, "lowest_mixture_of_other_formulas": [{"formula": "RhPdPt6", "space_group": "P4/mmm", "share_of_atoms": 0.667, "formation_energy_eV_per_atom": -0.033, "structure_is_from": "Alexandria"}, {"formula": "RhPt3", "space_group": "I4/mmm", "share_of_atoms": 0.333, "formation_energy_eV_per_atom": -0.025, "structure_is_from": "the Materials Project"}], "energy_above_that_mixture_meV_per_atom": 9}, "notes_on_the_results": {"notes": ["Its bands and formation energy have no values with spin–orbit coupling, since the run with it ended with other moments than the run without, which may or may not be the coupling's doing. Those runs have no gap, with the coupling or without it."]}, "run_times": {"relaxation_and_ground_state": ["The learned potential PET-MAD, first guess at the structure, which DFT may not use (12 atoms): 10 s on 4 vCPUs (AMD EPYC).", "r²SCAN single point, 29 runs (12 atoms): from 18 s (50 k-points, spin-polarised) to 62 s (256 k-points, spin-polarised, light settings) on 4 vCPUs (Intel Xeon), summing to 17 min.", "r²SCAN single point, 16 runs (spin-polarised): from 12 s to 61 s (both of those: 24 atoms, 128 k-points, light settings) on 16 vCPUs, summing to 8.1 min.", "r²SCAN relaxation, 3 runs (12 atoms, 196 k-points, spin-polarised): from 15 s (5 steps) to 25 s (4 steps) on 16 vCPUs (Intel Xeon), summing to 65 s.", "r²SCAN single point with band energies (12 atoms, 486 k-points, bands at 126 k-points, spin-polarised): 31 s on 16 vCPUs (Intel Xeon).", "r²SCAN single point with density of states (12 atoms, 128 k-points, 1,024-point k-mesh for the density of states, spin-polarised): 22 s on 16 vCPUs (Intel Xeon).", "r²SCAN+SOC single point with density of states (12 atoms, 128 k-points, 1,024-point k-mesh for the density of states): 87 s on 16 vCPUs (Intel Xeon).", "Together these used 4.2 vCPU-hours."]}}